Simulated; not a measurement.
{"formula": "C6H4CdN6O8Pb2", "space_group": "C2/c", "property": "band gap", "method": {"name": "HSE06, without phonons or spin–orbit coupling, but for the values that name the coupling", "program": "dft", "known_error": "In our tests on 56 compounds of Tl, Pb or Bi, HSE06 without spin–orbit coupling missed the measured gap by 0.5 eV on average, and was usually too wide."}, "notes": ["The change that spin–orbit coupling makes to the gap is from HSE06 made self-consistent with it.", "HSE06's band edges weren't searched for again with the coupling, so its gap with that may really be narrower.", "In our tests on 16 gaps under 4 eV, HSE06 with the coupling was 0.2 eV narrower than measured on average, and it can be 1 eV narrower in an ionic crystal.", "Coordinates of k are in the reciprocal axes of the conventional cell."], "caution": "The crystal's structure or ground state is in some doubt; see the notes after the results.", "values": {"band_gap_eV": 5.09, "gap_type": "direct", "valence_top_at": "Γ", "conduction_bottom_at": "Γ", "least_direct_gap_eV": 5.09, "band_gap_with_spin_orbit_eV": 4.91, "least_direct_gap_with_spin_orbit_eV": 4.91}, "structure": {"cell": {"a": 15.945, "b": 6.865, "c": 11.97, "beta": 118.97}, "sites": [["Pb", "8f", 0.056, 0.2108, 0.1096], ["Cd", "4e", 0, 0.7608, 0.25], ["C", "8f", 0.1517, 0.4829, 0.9538], ["C", "8f", 0.1781, 0.0166, 0.459], ["C", "8f", 0.228, 0.3699, 0.8421], ["O", "8f", 0.0413, 0.1363, 0.6056], ["O", "8f", 0.08, 0.4993, 0.9696], ["O", "8f", 0.1002, 0.0723, 0.367], ["O", "8f", 0.2247, 0.285, 0.7469], ["N", "8f", 0.1456, 0.3987, 0.8486], ["N", "8f", 0.1845, 0.0751, 0.0616], ["N", "8f", 0.2389, 0.4524, 0.5466], ["H", "8f", 0.1052, 0.1943, 0.6386], ["H", "8f", 0.242, 0.3925, 0.6274]], "relaxed_in": "r²SCAN+rVV10", "starting_structure": "a measured one from the Crystallography Open Database"}, "ground_state": {"method": "r²SCAN+rVV10", "program": "dft", "energy_above_hull_meV_per_atom": 0, "band_gap_eV": 4.21, "band_gap_with_spin_orbit_eV": 4.06, "magnetic_order": "none"}, "notes_on_the_results": {"notes": ["The conduction bands are as low at a point near k = (0.21, 0, −0.31), to within 0.01 eV.", "The remaining notes are on the crystal's structure and ground state.", "The ground state's band edges weren't searched for again with spin–orbit coupling, so its gap with that may be too wide."]}, "run_times": {"this_property": ["HSE06 single point with band energies, 2 runs (54 atoms, 12 k-points): 33 s (bands at 1 k-point) and 50 s (bands at 5 k-points) on 16 vCPUs (AMD EPYC).", "HSE06+SOC single point with band energies (54 atoms, 12 k-points, bands at 1 k-point): 2.8 min on 32 vCPUs (AMD EPYC).", "Together these used 1.9 vCPU-hours."]}}